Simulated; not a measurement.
{"formula": "MnAl2Te4", "space_group": "I-42m", "property": "Bader charges", "method": {"name": "r²SCAN+rVV10, with Bader's analysis of the density", "program": "our DFT code", "known_error": "In our tests on over 100 crystals, our DFT code's and VASP's mean charges of an element differed by 0.01 e in the median, and by about 0.3 e at most, in perchlorates, where our DFT code's match a calculation with all the electrons."}, "notes": ["A Bader charge is not an oxidation state: in a salt it's usually smaller, and in an alloy it also counts how the atoms share the space.", "Our own script averages the atoms' charges, and gives any maximum of the density on a bond between two like atoms of a non-metal or metalloid to those atoms.", "The values leave out spin–orbit coupling.", "The remaining notes are on the crystal's structure and ground state.", "A real form can lie above another if it is made at high pressure or temperature. DFT can also misrank two forms, as r²SCAN puts rutile above anatase, and hcp Co above bcc.", "Without a U, the gap in r²SCAN+rVV10 of a compound with moments on an open d shell can be several times too narrow.", "With spin–orbit coupling a gap in r²SCAN+rVV10 is usually too narrow, so it needn't be nearer the real one than the gap without.", "r²SCAN+rVV10 can choose the wrong magnetic order, or give one to a crystal that really has none."], "caution": "The crystal's structure or ground state is in some doubt; see the notes after the results.", "structure": {"cell": {"a": 5.929, "c": 12.43}, "sites": [["Mn", "2a", 0, 0, 0], ["Al", "4d", 0, 0.5, 0.25], ["Te", "8i", 0.2305, 0.2305, 0.3784]], "relaxed_in": "r²SCAN+rVV10", "starting_structure": "a calculated one from the Materials Project"}, "values": {"mean_charges_e": {"Mn": 0.95, "Al": 1.98, "Te": -1.23}, "mean_basin_volumes_Å3": {"Mn": 17.1, "Al": 8.7, "Te": 46.0}}, "ground_state": {"method": "r²SCAN+rVV10", "program": "our DFT code", "energy_above_hull_meV_per_atom": 10, "magnetic_order": "antiferromagnetic"}, "notes_on_the_results": {"notes": ["The remaining notes are on the crystal's structure and ground state.", "The crystal lies 10 meV per atom above another structure of this formula, one built by analogy with a form of MnIn₂Te₄, in space group I-4."]}, "run_times": {"this_property": ["Our DFT code, r²SCAN+rVV10 single point with Bader charges (14 atoms, 128 k-points, spin-polarised): 70 s on 16 vCPUs (Intel Xeon)."]}}